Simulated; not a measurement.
{"formula": "ZrSn(BO3)2", "space_group": "R-3", "property": "Bader charges", "method": {"name": "r²SCAN, with Bader's analysis of the density", "program": "our DFT code", "known_error": "In our tests on over 100 crystals, our DFT code's and VASP's mean charges of an element differed by 0.01 e in the median, and by about 0.3 e at most, in perchlorates, where our DFT code's match a calculation with all the electrons."}, "notes": ["A Bader charge is not an oxidation state: in a salt it's usually smaller, and in an alloy it also counts how the atoms share the space.", "Our own script averages the atoms' charges, and gives any maximum of the density on a bond between two like atoms of a non-metal or metalloid to those atoms.", "The values leave out spin–orbit coupling.", "The remaining notes are on the crystal's structure and ground state.", "The gap in r²SCAN is typically 20 to 30% too narrow, by our tests."], "values": {"mean_charges_e": {"Zr": 2.76, "Sn": 1.56, "B": 2.42, "O": -1.53}, "mean_basin_volumes_Å3": {"Zr": 10.0, "Sn": 19.6, "B": 1.6, "O": 14.8}}, "structure": {"cell": {"a": 5.043, "c": 16.548}, "sites": [["Zr", "3a", 0, 0, 0], ["Sn", "3b", 0, 0, 0.5], ["B", "6c", 0, 0, 0.2592], ["O", "18f", 0.0382, 0.424, 0.4082]], "relaxed_in": "r²SCAN", "starting_structure": "a calculated one, made by putting other elements into a structure from the Materials Project or the Crystallography Open Database and relaxing it with the learned potential PET-OMat"}, "ground_state": {"method": "r²SCAN", "program": "our DFT code", "energy_above_hull_meV_per_atom": 81, "magnetic_order": "none"}, "run_times": {"this_property": ["Our DFT code, r²SCAN single point with Bader charges (10 atoms, 320 k-points): 13 s on 4 vCPUs (AMD EPYC)."]}}